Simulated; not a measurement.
{"formula": "BiSe2", "space_group": "C2/m", "property": "Seebeck coefficient against doping and temperature", "of": {"carriers": "holes"}, "method": {"name": "Boltzmann equation at a constant relaxation time, on HSE06's bands with spin–orbit coupling, as our own script fitted them to its levels and r²SCAN's", "program": "The DFT code and BoltzTraP2 26.3.1", "known_error": "In our tests on 16 doped crystals with gaps under 1 eV in r²SCAN, it missed 66 measured coefficients by 20 μV/K in the median, and nine in ten by under 70."}, "notes": ["BoltzTraP2 interpolated the bands from 652 k-points that symmetry leaves distinct, and misses further points near the edges by about 1 meV.", "Each mass is that of one parabolic band with as many holes and the same conductivity or Seebeck coefficient. Those are of the holes alone, and count the undoped crystal's own among them.", "The values without an axis are for grains of all orientations side by side. In so low a symmetry the axes are the conductivity's principal ones, which are found anew at each doping and temperature.", "While one sign of carrier conducts, the coefficient depends on how the relaxation time changes with energy, and not on its length. The second set of values has scattering in proportion to the density of states, which in doped crystals missed measurements by more, nearly always falling short, and sometimes had the wrong sign.", "Doping only moves the Fermi level in the static crystal's bands, which is crude at 10²¹ per cm³. Phonon drag and polarons are left out, and whether the crystal can be so doped or so heated isn't calculated.", "The remaining notes are on the crystal's structure and ground state.", "Without spin–orbit coupling, the gap in r²SCAN+rVV10 of a compound of Pb, Bi or Po can be far wider than the real one, as it is in PbTe and Bi₂Te₃.", "With spin–orbit coupling a gap in r²SCAN+rVV10 is usually too narrow, so it needn't be nearer the real one than the gap without."], "caution": "Some of these results are doubtful; see the notes after them.", "structure": {"cell": {"a": 15.472, "b": 4.196, "c": 5.863, "beta": 107.83}, "sites": [["Bi", "4i", 0.1324, 0, 0.4329], ["Se", "4i", 0.292, 0, 0.7922], ["Se", "4i", 0.4396, 0, 0.3109]], "relaxed_in": "r²SCAN+rVV10", "starting_structure": "a calculated one from the Alexandria database"}, "values": {"net_doping_per_cm3": [1e+18, 1e+19, 1e+20, 1e+21], "seebeck_coefficient_microvolt_per_K": {"300 K": [491, 303, 175, 85], "600 K": [676, 479, 294, 137], "900 K": [597, 551, 358, 178]}, "seebeck_coefficient_with_scattering_by_density_of_states_microvolt_per_K": {"300 K": [381, 189, 38, 23], "600 K": [521, 325, 144, 44], "900 K": [120, 408, 225, 82]}, "seebeck_coefficient_by_axis_microvolt_per_K": {"best conducting": {"300 K": [477, 289, 158, 81], "600 K": [659, 463, 280, 131], "900 K": [600, 539, 347, 170]}, "second": {"300 K": [518, 333, 206, 89], "600 K": [700, 503, 314, 142], "900 K": [655, 566, 371, 186]}, "third": {"300 K": [541, 351, 211, 98], "600 K": [710, 513, 324, 152], "900 K": [497, 570, 377, 189]}}, "conductivity_over_relaxation_time_1e18_per_ohm_m_s": {"300 K": [0.054, 0.53, 4.5, 32], "600 K": [0.036, 0.36, 3.4, 27], "900 K": [0.032, 0.28, 2.7, 23]}, "conductivity_over_relaxation_time_by_axis_1e18_per_ohm_m_s": {"best conducting": {"300 K": [0.12, 1.1, 8.9, 55], "600 K": [0.069, 0.68, 6.3, 47], "900 K": [0.057, 0.49, 4.7, 39]}, "second": {"300 K": [0.03, 0.3, 3.0, 27], "600 K": [0.026, 0.26, 2.5, 22], "900 K": [0.024, 0.21, 2.1, 19]}, "third": {"300 K": [0.015, 0.15, 1.5, 15], "600 K": [0.014, 0.14, 1.4, 13], "900 K": [0.016, 0.13, 1.2, 11]}}, "undoped_seebeck_coefficient_microvolt_per_K": {"600 K": -275, "900 K": -168}, "undoped_seebeck_coefficient_with_scattering_by_density_of_states_microvolt_per_K": {"600 K": -713, "900 K": -474}, "undoped_seebeck_coefficient_by_axis_microvolt_per_K": {"best conducting": {"600 K": -153, "900 K": -140}, "second": {"600 K": -476, "900 K": -355}, "third": {"600 K": -338, "900 K": -14}}, "undoped_conductivity_over_relaxation_time_1e18_per_ohm_m_s": {"600 K": 0.00036, "900 K": 0.02}, "undoped_conductivity_over_relaxation_time_by_axis_1e18_per_ohm_m_s": {"best conducting": {"600 K": 0.00057, "900 K": 0.032}, "second": {"600 K": 0.00028, "900 K": 0.015}, "third": {"600 K": 0.00022, "900 K": 0.012}}, "undoped_carriers_of_each_sign_per_cm3": {"600 K": 3300000000000000.0, "900 K": 2.5e+17}, "fermi_level_below_the_valence_band_top_eV": {"300 K": [-0.07, -0.01, 0.07, 0.18], "600 K": [-0.24, -0.12, 0.0, 0.15], "900 K": [-0.44, -0.27, -0.09, 0.12]}, "conductivity_mass_in_electron_masses": {"300 K": [0.52, 0.53, 0.63, 0.87], "600 K": [0.78, 0.78, 0.82, 1.0], "900 K": [1.0, 1.0, 1.0, 1.2]}, "seebeck_mass_in_electron_masses": {"300 K": [0.98, 1.0, 1.7, 3.0], "600 K": [2.1, 2.1, 2.3, 2.7], "900 K": [2.4, 2.4, 2.5, 2.6]}, "highest_power_factor_over_relaxation_time_1e10_W_per_m_K2_s": {"300 K": 26, "600 K": 52, "900 K": 73}, "doping_at_that_power_factor_per_cm3": {"300 K": 6e+20, "600 K": 8e+20, "900 K": 1e+21}, "seebeck_coefficient_at_that_power_factor_microvolt_per_K": {"300 K": 110, "600 K": 155, "900 K": 178}, "gap_of_these_bands_eV": 0.99}, "ground_state": {"method": "r²SCAN+rVV10", "program": "dft", "energy_above_hull_meV_per_atom": 62, "magnetic_order": "none"}, "notes_on_the_results": {"notes": ["The bands are r²SCAN's, corrected by a fit to HSE06's own levels at 50 k-points. Near the edges the fit misses a point that is left out of it by about 4 meV, on average.", "The bands have a gap of 0.99 eV, against a gap of 0.69 eV in r²SCAN with spin–orbit coupling. HSE06 was made self-consistent on a thin k-mesh, which can widen a narrow gap by about 0.05 eV.", "Within 0.3 eV of their top, the valence bands have maxima at Γ (one valley), at a point near k = (1.02, 0.31, −0.49) (2 valleys, 0.08 eV lower), at a point near k = (0.79, 0.12, −0.38) (2 valleys, 0.13 eV lower), at a point near k = (0.79, 0.12, −0.38) (2 valleys, 0.13 eV lower) and further off at other points. Here k is in the reciprocal axes of the conventional cell. Valleys with a barrier of under 15 meV between them count as one.", "The undoped crystal's own electrons and holes change the coefficient by 10 μV/K or more up to 10¹⁸ per cm³ at 900 K, and the second set's often at heavier doping and lower temperature too. Those values hang on the gap, and on giving electrons and holes the same relaxation time.", "The undoped values hang on the gap, and the coefficient above all on the assumption that electrons and holes have the same relaxation time. At 600 K they hold only for a perfect crystal, since a real one's defects can outnumber so few carriers. At 300 K the gap is too wide for the sums to give them.", "The highest power factor is sought among the dopings of 10¹⁷ to 10²¹ per cm³ that give the coefficient the carriers' own sign, and leave the Fermi level within 0.5 eV of the gap. At 900 K it is still rising at one of those limits.", "The remaining notes are on the crystal's structure and ground state.", "The crystal's relaxation began in space group P-1 with 6 atoms in the primitive cell, and ended within 0.03 Å of the higher symmetry of space group C2/m.", "Another structure of this formula, one from the Materials Project in space group C2/m too but with its atoms arranged differently, lies 47 meV per atom below the crystal."]}, "run_times": {"this_property": ["r²SCAN single point, 2 runs (6 atoms): 9 s (60 k-points) and 21 s (240 k-points) on 4 vCPUs (AMD EPYC).", "r²SCAN single point with band energies (6 atoms, 60 k-points, bands at 199 k-points): 7 s on 16 vCPUs (AMD EPYC).", "r²SCAN single point with band energies (6 atoms, 60 k-points, bands at 29 k-points): 12 s on 4 vCPUs (AMD EPYC).", "r²SCAN+SOC single point with band energies, 8 runs (6 atoms, 60 k-points): from 13 s (bands at 4 k-points) to 41 s (bands at 122 k-points) on 16 vCPUs (Intel Xeon), summing to 3.2 min.", "Gaussian-process model of a hybrid's correction to the bands, 3 runs: 2 s each on 4 vCPUs (Intel Xeon), summing to 6 s.", "HSE06+SOC single point with band energies, 2 runs (6 atoms, 24 k-points, light settings): 2.3 min (bands at 16 k-points) and 2.9 min (bands at 20 k-points) on 16 vCPUs (Intel Xeon).", "BoltzTraP2, band interpolation and Boltzmann transport (6 atoms, 6 bands, 652 irreducible k-points): 9 s on 4 vCPUs (Intel Xeon).", "BoltzTraP2, band interpolation and search for valleys (6 atoms, 6 bands, 652 irreducible k-points): 7 s on 4 vCPUs (Intel Xeon).", "Together these used 2.3 vCPU-hours."]}}